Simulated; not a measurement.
{"guest": "Ta", "face": "Al₃Ti(110)", "about": "Ta in place of Al, from the face inwards. That bears on whether it gathers at the face of a growing film of Al3Ti, or is buried in it. The face was cut from the crystal with a = 3.83, c = 8.61 Å, with Al outermost.", "method": "Plane-wave PAW DFT in VASP 6.6.1, with its usual datasets at 450 eV. rev-vdW-DF2 made the structures, from the proposals of the learned potential PET-MAD. RPBE, BEEF-vdW and r²SCAN+rVV10 are single points on those, with all lengths scaled to each one's own lattice. The face is an ideal one, in a small cell with no other defect, and energies are electronic unless they say otherwise. The slab is Al42Ti12, 10.8 Å thick with its lowest 18 atoms held, in a cell of 0.70 nm² by 24.3 Å. Its k-mesh is 3×3 for structures and 4×4 shifted for energies, which are extrapolated from a Gaussian smearing of 0.2 eV, and have a dipole correction. The slab's runs have no spin, and each state was tested for a magnet from one start in rev-vdW-DF2. Against rev-vdW-DF2's, lengths are +1.0% in RPBE, +0.1% in BEEF-vdW, -0.4% in r²SCAN+rVV10. The guest is counted from solid Ta, and the atom that it replaces from solid Al, which needn't be in equilibrium with this compound.", "search": "One Al atom was replaced in each of 4 of its planes, which belong to 2 unlike sublattices. Energies are compared within each. At each site, PET-MAD relaxed 32 starts up to 1.5 Å off the site, and DFT the lowest one or two that stayed within 2.4 Å of it and left the other atoms on theirs. Any structure in which whole planes of the film had slid was set aside, even if lower, since these values are for the unfaulted film. The guest may be lower between the atoms, on top of the face, or where a neighbour has filled the site, none of which is sought here, and nor is any barrier.", "known_errors": ["Our check against measurements, mostly quoted ones, had only lone atoms in pure metals, with no halogen and only two on a lattice site. It added the interstitials' zero-point energies. For the deepest H's energy against the enthalpy of solution in the bulk, in 14 cases (H), rev-vdW-DF2 was off by a mean 0.11 eV (24% of their mean size), and by 21% in the changes between them, which met our mark. The first figure is 42% in RPBE, 52% in BEEF-vdW and 23% in r²SCAN+rVV10. For the face's state against the deepest, beside the enthalpy of segregation, in 15 cases (C, S, Si and H), rev-vdW-DF2 was off by a mean 0.29 eV (23% of their mean size), and by 56% in the changes between them, which missed our mark. The first figure is 25% in RPBE, 25% in BEEF-vdW and 30% in r²SCAN+rVV10. Those on a lattice site were off by 0.70 eV (50%) and 0.75 eV (79%), against measurements that we had marked beforehand as weak.", "In random samples, the differences between a case's states and tops moved by a mean 0.01 eV (1% of their mean size) and at most 0.10 eV, in 174 cases, with two more k-points each way in rev-vdW-DF2. Lone atoms' formation energies then moved by a mean 0.01 eV (1% of their mean size) and at most 0.14 eV, in 171 cases. The Bader charges' grid wasn't tested.", "Our DFT code, a second code with its own datasets, differed on the energies between states and tops by a mean 0.02 eV (1% of their mean size) and at most 0.14 eV, in 122 cases, and in r²SCAN+rVV10 by a mean 0.02 eV (1% of their mean size) and at most 0.15 eV, in 122 cases. It didn't repeat the formation energies.", "On lattice sites, a larger slab moved those differences in rev-vdW-DF2 by a mean 0.11 eV (13% of their mean size) and at most 0.53 eV, in 18 cases, and the formation energies by a mean 0.09 eV (5% of their mean size) and at most 0.59 eV, in 20 cases.", "Between the atoms, a larger slab moved those differences in rev-vdW-DF2 by a mean 0.08 eV (4% of their mean size) and at most 0.37 eV, in 9 cases, and the formation energies by a mean 0.05 eV (4% of their mean size) and at most 0.20 eV, in 9 cases.", "With three times the starts, on the same potential, 1 of 119 states and 1 of 15 tops were new or over 0.05 eV lower."], "sites": [{"site_under_the_outermost_atoms_Å": 0.0, "sublattice": "A", "the_guest_lies": "in the site", "formation_energy_eV": {"rev-vdW-DF2": 2.11, "RPBE": 1.94, "BEEF-vdW": 2.03, "r²SCAN+rVV10": 2.19, "range": "0.25 eV, 12% of their mean size", "signs": "agree"}, "energy_over_that_at_5.4_Å_eV": {"rev-vdW-DF2": 0.82, "RPBE": 0.74, "BEEF-vdW": 0.75, "r²SCAN+rVV10": 0.86, "range": "0.12 eV, 15% of their mean size", "signs": "agree"}, "in_rev-vdW-DF2": {"move_off_the_site_Å": 0.0, "height_over_the_clean_face's_outermost_atoms_Å": 0.0, "nearest_neighbours_Å": {"Al": [2.66, 2.74, 2.74, 2.78, 2.78], "Ti": [2.76, 2.76]}, "bader_charge_e": -0.87, "largest_move_of_a_film_atom_Å": 0.1, "it_and_its_neighbours_Å": "Ta 0.00 0.00 0.00; Al 0.00 0.00 -2.66; Al 2.42 1.28 0.09; Al -2.42 -1.28 0.09; Ti -0.17 -2.47 -1.24; Ti 0.17 2.47 -1.24; Al 2.23 -1.25 -1.11; Al -2.23 1.25 -1.11"}}, {"site_under_the_outermost_atoms_Å": 1.1, "sublattice": "B", "the_guest_lies": "in the site", "formation_energy_eV": {"rev-vdW-DF2": 0.68, "RPBE": 0.61, "BEEF-vdW": 0.66, "r²SCAN+rVV10": 0.65, "range": "0.07 eV, 11% of their mean size", "signs": "agree"}, "energy_over_that_at_4.0_Å_eV": {"rev-vdW-DF2": 0.05, "RPBE": 0.02, "BEEF-vdW": 0.03, "r²SCAN+rVV10": 0.03, "range": "0.03 eV, of values near zero", "signs": "too near zero to tell"}, "in_rev-vdW-DF2": {"move_off_the_site_Å": 0.2, "height_over_the_clean_face's_outermost_atoms_Å": -1.3, "nearest_neighbours_Å": {"Ti": [2.74, 2.74, 2.78], "Al": [2.81, 2.81, 2.82, 2.82, 2.87, 2.87, 2.88, 2.88]}, "bader_charge_e": -0.51, "largest_move_of_a_film_atom_Å": 0.12, "it_and_its_neighbours_Å": "Ta 0.00 0.00 -1.30; Ti -2.42 -1.28 -1.24; Ti 2.43 1.28 -1.24; Ti 0.00 0.00 -4.08; Al -2.17 1.20 0.03; Al 0.23 2.47 0.03; Al -0.23 -2.47 0.03; Al 2.17 -1.20 0.03; Al 0.20 2.53 -2.65; Al -2.21 1.26 -2.65; Al -0.20 -2.54 -2.65; Al 2.21 -1.26 -2.65"}}, {"site_under_the_outermost_atoms_Å": 4.0, "sublattice": "B", "the_guest_lies": "in the site", "formation_energy_eV": {"rev-vdW-DF2": 0.63, "RPBE": 0.59, "BEEF-vdW": 0.63, "r²SCAN+rVV10": 0.62, "range": "0.04 eV, 6% of their mean size", "signs": "agree"}, "in_rev-vdW-DF2": {"move_off_the_site_Å": 0.03, "height_over_the_clean_face's_outermost_atoms_Å": -3.94, "nearest_neighbours_Å": {"Ti": [2.76, 2.76, 2.76, 2.8], "Al": [2.85, 2.85, 2.85, 2.85, 2.89, 2.89, 2.89, 2.89]}, "bader_charge_e": -0.55, "largest_move_of_a_film_atom_Å": 0.12, "it_and_its_neighbours_Å": "Ta 0.00 0.00 -3.94; Ti 0.00 0.00 -6.69; Ti 2.44 1.29 -4.01; Ti -2.44 -1.29 -4.01; Ti 0.00 0.00 -1.14; Al 0.22 2.51 -2.60; Al -2.20 1.23 -2.60; Al 2.20 -1.23 -2.60; Al -0.22 -2.51 -2.60; Al -2.20 1.24 -5.35; Al 0.21 2.52 -5.35; Al -0.21 -2.52 -5.35; Al 2.20 -1.24 -5.35"}}, {"site_under_the_outermost_atoms_Å": 5.4, "sublattice": "A", "the_guest_lies": "in the site", "formation_energy_eV": {"rev-vdW-DF2": 1.29, "RPBE": 1.2, "BEEF-vdW": 1.28, "r²SCAN+rVV10": 1.33, "range": "0.13 eV, 10% of their mean size", "signs": "agree"}, "in_rev-vdW-DF2": {"move_off_the_site_Å": 0.05, "height_over_the_clean_face's_outermost_atoms_Å": -5.31, "nearest_neighbours_Å": {"Al": [2.75, 2.75, 2.75, 2.78, 2.88, 2.88, 2.89, 2.89], "Ti": [2.83, 2.83, 2.85, 2.85]}, "bader_charge_e": -0.85, "largest_move_of_a_film_atom_Å": 0.09, "it_and_its_neighbours_Å": "Ta 0.00 0.00 -5.31; Al 0.00 0.00 -2.56; Al -2.43 -1.29 -5.35; Al 2.43 1.29 -5.35; Al 0.00 0.00 -8.08; Ti -0.20 -2.51 -4.01; Ti 0.20 2.51 -4.01; Ti -2.19 1.24 -6.64; Ti 2.19 -1.24 -6.64; Al 2.20 -1.26 -3.94; Al -2.20 1.26 -3.94; Al 0.20 2.52 -6.71; Al -0.20 -2.52 -6.71"}}], "run_times": ["rev-vdW-DF2 single points on a crystal at several volumes in VASP, 3 runs (1 to 4 atoms): 364 to 546 s each on 16 vCPUs (AMD EPYC).", "RPBE single points on a crystal at several volumes in VASP, 3 runs (1 to 4 atoms): 19 to 60 s each on 16 vCPUs (AMD EPYC).", "BEEF-vdW single points on a crystal at several volumes in VASP, 3 runs (1 to 4 atoms): 347 to 553 s each on 16 vCPUs (AMD EPYC).", "r²SCAN+rVV10 single points on a crystal at several volumes in VASP, 3 runs (1 to 4 atoms): 97 to 242 s each on 16 vCPUs (AMD EPYC).", "a search with the learned potential PET-MAD, 5 runs (54 atoms): 29 to 49 s each on 16 vCPUs (AMD EPYC, Intel Xeon).", "rev-vdW-DF2 relaxation of a slab in VASP, with the learned potential PET-MAD choosing the steps, 6 runs (54 atoms): 431 to 758 s each on 16 vCPUs (AMD EPYC, Intel Xeon).", "rev-vdW-DF2 single point on a slab in VASP, with Bader's charges by critic2, 5 runs (54 atoms): 470 to 1,061 s each on 16 vCPUs (AMD EPYC, Intel Xeon).", "RPBE, BEEF-vdW and r²SCAN+rVV10 single points on a slab in VASP, 5 runs (54 atoms): 1,397 to 2,403 s each on 16 vCPUs (AMD EPYC, Intel Xeon).", "rev-vdW-DF2 test for spin in VASP, 5 runs (54 atoms): 953 to 3,368 s each on 16 vCPUs (AMD EPYC, Intel Xeon)."]}